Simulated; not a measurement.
{"material": "amorphous Ta₀.₇Si₀.₃O₁.₄₃N₀.₆₁ on InAlAs₂", "family": "amorphous insulators on silicon, germanium and other cubic channels", "design": {"channel": "InAlAs2", "host": "Ta", "guest": "Si", "share": 0.3, "nitrogen": 0.3}, "what": "one periodic stack of amorphous Ta₀.₇Si₀.₃O₁.₄₃N₀.₆₁ and InAlAs₂(001), with two interfaces", "formula": "Al24In24Ta33As40N31O76Si14", "method": "A stack is periodic, with two abrupt interfaces on InAlAs₂(001), and has no native oxide, interlayer, hydrogen or fixed charge. Both of the channel's faces end in Al and In. The insulator has just enough extra anions to take the electrons of the faces' cut bonds. The channel is an unstrained, ordered cell of eight atoms, and not a random alloy. The insulator was melted and quenched between the faces by the learned potential PET-MAD, with every mass set to 25 u, under restraints that keep the channel whole, its back bonds free of anions, the anions apart and the film unpolarised. Then r²SCAN relaxed it for up to about eight steps at one k-point, with the channel's inner planes held, and lined up the two sides by the potentials at their atoms. The insulator's edges are medians over 6 cells of the glass alone, which PET-MAD quenched and r²SCAN relaxed. They are from PBE0 with 1/ε∞ of exact exchange, in one snapshot of PET-MAD's zero-point and 300 K vibrations. The channel's edges are HSE06's at r²SCAN's lattice, with the valence edge raised as spin–orbit coupling raises r²SCAN's. The code is our DFT code, but for the channel's lattice and spin–orbit shift and the glass's ε∞, which are VASP's.", "check_against_measurements": {"summary": "This method failed its check, against internal photoemission from one group on 12 channels and photoemission from seven groups on silicon. Between channels, a change in the insulator's conduction edge over the channel's valence edge was 0.68 eV off (root mean square), where 0.5 was allowed and predicting no change gives 0.70. A change of insulator was 0.69 eV off for electrons, against 0.64, and 0.87 for holes, against 0.92. Without silica, both were about twice as far off as predicting no change. Against internal photoemission, the conduction edges of insulators other than silica lay 0.5 eV too low on silicon, on average, and 0.5 eV too high on germanium. Barriers for holes were 0.7 eV too high on average, and Al₂O₃'s and HfO₂'s on silicon 0.9 to 2.3 eV too high. Nine of the alloy channels weren't compared, SiGe among them. The channel's gap, which the barrier for electrons subtracts, is unchecked, as are the density, the permittivity and the bonds.", "properties": {}}, "caveats": ["The potential feels no long-range field, and it sets where the ions near the interface end up, and so the interface's dipole. Melting eight pairs again in r²SCAN moved their mean barriers by up to 0.7 eV, and the standard errors leave that out.", "A stack has a gap if r²SCAN gives it over 0.3 eV at its one k-point. The others are averaged in, and the mean is unsound if they are the majority.", "By our own rule, a cell is partly crystallised if its cations' strongest Bragg peak is over half a perfect crystal's. Glassy ones have 0.15 to 0.4 of it, and some lie between.", "The hybrid's gaps of these glasses can miss those of real films by about 2 eV either way. Silica's is 9.9 eV against a measured 8.9 (Afanas'ev and Stesmans, 2000)."], "this_stack": {"electron_barrier_ev": 1.127, "hole_barrier_ev": 1.843, "r2scan_gap_at_one_k_point_ev": 1.268}, "mean_of_all_stacks": {"electron_barrier_ev": 0.884, "hole_barrier_ev": 2.088, "percent_with_a_gap": 100.0}, "partly_crystallised": false, "strongest_bragg_peak_of_the_cations": 0.164, "mean_atom_of_the_channel_faces": {"bonds_to_insulator_anions": 2.062, "bonds_to_insulator_cations": 0.312, "bonds_along_the_face": 0.0, "share_with_under_four_bonds": 0.062}, "largest_force_left_ev_angstrom": 0.094, "quench_ps": 13.8, "structure_from_learned_potential": {"lattice_angstrom": [[11.771, 0.0, 0.0], [0.0, 11.771, 0.0], [0.0, 0.0, 32.772]], "sites_fractional": [["Al", 0.9838, 0.9794, 0.45], ["In", 0.3076, 0.2725, 0.4506], ["Al", 0.0109, 0.4901, 0.4558], ["In", 0.2652, 0.7552, 0.4258], ["Al", 0.482, 0.9685, 0.4526], ["In", 0.8098, 0.2861, 0.4401], ["Al", 0.497, 0.4989, 0.4378], ["In", 0.7323, 0.6945, 0.4576], ["As", 0.1287, 0.3665, 0.4093], ["As", 0.3965, 0.1154, 0.4053], ["As", 0.1012, 0.8752, 0.4008], ["As", 0.392, 0.6172, 0.3879], ["As", 0.6299, 0.3681, 0.4038], ["As", 0.9016, 0.1196, 0.4025], ["As", 0.6345, 0.8701, 0.4108], ["As", 0.8924, 0.6149, 0.4088], ["Al", 0.0122, 0.2554, 0.3596], ["In", 0.2509, 0.0055, 0.3589], ["Al", 0.9922, 0.7421, 0.3587], ["In", 0.2396, 0.4897, 0.357], ["Al", 0.5037, 0.2448, 0.3595], ["In", 0.7479, 0.998, 0.3605], ["Al", 0.5138, 0.761, 0.3589], ["In", 0.7555, 0.505, 0.3585], ["As", 0.1142, 0.125, 0.3143], ["As", 0.3858, 0.375, 0.3143], ["As", 0.1142, 0.625, 0.3143], ["As", 0.3858, 0.875, 0.3143], ["As", 0.6142, 0.125, 0.3143], ["As", 0.8858, 0.375, 0.3143], ["As", 0.6142, 0.625, 0.3143], ["As", 0.8858, 0.875, 0.3143], ["Al", 0.0, 0.0, 0.2694], ["In", 0.25, 0.25, 0.2694], ["Al", 0.0, 0.5, 0.2694], ["In", 0.25, 0.75, 0.2694], ["Al", 0.5, 0.0, 0.2694], ["In", 0.75, 0.25, 0.2694], ["Al", 0.5, 0.5, 0.2694], ["In", 0.75, 0.75, 0.2694], ["As", 0.1142, 0.375, 0.2245], ["As", 0.3858, 0.125, 0.2245], ["As", 0.1142, 0.875, 0.2245], ["As", 0.3858, 0.625, 0.2245], ["As", 0.6142, 0.375, 0.2245], ["As", 0.8858, 0.125, 0.2245], ["As", 0.6142, 0.875, 0.2245], ["As", 0.8858, 0.625, 0.2245], ["Al", 0.0, 0.25, 0.1796], ["In", 0.25, 0.0, 0.1796], ["Al", 0.0, 0.75, 0.1796], ["In", 0.25, 0.5, 0.1796], ["Al", 0.5, 0.25, 0.1796], ["In", 0.75, 0.0, 0.1796], ["Al", 0.5, 0.75, 0.1796], ["In", 0.75, 0.5, 0.1796], ["As", 0.1142, 0.125, 0.1347], ["As", 0.3858, 0.375, 0.1347], ["As", 0.1142, 0.625, 0.1347], ["As", 0.3858, 0.875, 0.1347], ["As", 0.6142, 0.125, 0.1347], ["As", 0.8858, 0.375, 0.1347], ["As", 0.6142, 0.625, 0.1347], ["As", 0.8858, 0.875, 0.1347], ["Al", 0.9899, 0.0101, 0.0878], ["In", 0.2545, 0.2418, 0.0883], ["Al", 0.9987, 0.5027, 0.0927], ["In", 0.2473, 0.7534, 0.0883], ["Al", 0.4939, 0.0065, 0.0895], ["In", 0.7527, 0.2479, 0.0869], ["Al", 0.4984, 0.5026, 0.0889], ["In", 0.7433, 0.7616, 0.0879], ["As", 0.0954, 0.366, 0.049], ["As", 0.4007, 0.138, 0.0402], ["As", 0.113, 0.8895, 0.0438], ["As", 0.3859, 0.6295, 0.0422], ["As", 0.6133, 0.3793, 0.0429], ["As", 0.887, 0.1338, 0.0366], ["As", 0.5928, 0.879, 0.0443], ["As", 0.9071, 0.6407, 0.0488], ["Al", 0.9809, 0.313, 0.9873], ["In", 0.2597, 0.0082, 0.0013], ["Al", 0.9951, 0.7805, 0.996], ["In", 0.2459, 0.4767, 0.0114], ["Al", 0.526, 0.2799, 0.9803], ["In", 0.7155, 0.0233, 0.0016], ["Al", 0.4718, 0.757, 0.9854], ["In", 0.753, 0.5247, 0.0131], ["N", 0.1409, 0.3469, 0.883], ["Ta", 0.4174, 0.1197, 0.8502], ["Ta", 0.8933, 0.0135, 0.5339], ["N", 0.2408, 0.494, 0.9441], ["Si", 0.5046, 0.9053, 0.7418], ["N", 0.9364, 0.704, 0.5815], ["N", 0.9334, 0.4756, 0.884], ["Ta", 0.0956, 0.4828, 0.9115], ["N", 0.4579, 0.6196, 0.6833], ["O", 0.4573, 0.9491, 0.5778], ["O", 0.4274, 0.646, 0.9465], ["Si", 0.2263, 0.6738, 0.7956], ["O", 0.0549, 0.8571, 0.8735], ["Ta", 0.1468, 0.1757, 0.9128], ["O", 0.7988, 0.6312, 0.5115], ["Ta", 0.9769, 0.3166, 0.5376], ["Ta", 0.5651, 0.6181, 0.6255], ["O", 0.4749, 0.4907, 0.6119], ["N", 0.9227, 0.7634, 0.8175], ["Si", 0.5184, 0.8212, 0.5744], ["O", 0.3079, 0.3933, 0.8214], ["O", 0.498, 0.1307, 0.672], ["Ta", 0.0134, 0.3122, 0.7774], ["N", 0.7049, 0.9417, 0.9362], ["O", 0.7727, 0.9837, 0.7104], ["Ta", 0.3966, 0.5275, 0.8164], ["Si", 0.8443, 0.3004, 0.7043], ["N", 0.485, 0.8169, 0.8949], ["O", 0.3196, 0.2039, 0.7075], ["Si", 0.7983, 0.7239, 0.8409], ["O", 0.7997, 0.5966, 0.8191], ["Ta", 0.3847, 0.6904, 0.8877], ["O", 0.9225, 0.2888, 0.5902], ["O", 0.9521, 0.9231, 0.7636], ["O", 0.7957, 0.7397, 0.8897], ["O", 0.1306, 0.284, 0.546], ["Ta", 0.939, 0.6387, 0.78], ["Ta", 0.8353, 0.5897, 0.5653], ["N", 0.2279, 0.0394, 0.9347], ["O", 0.2854, 0.6806, 0.4847], ["Ta", 0.7464, 0.7779, 0.9445], ["O", 0.3918, 0.3646, 0.9858], ["Ta", 0.6585, 0.0834, 0.6872], ["O", 0.0132, 0.13, 0.8882], ["N", 0.2424, 0.8113, 0.7928], ["Ta", 0.9851, 0.8299, 0.6109], ["Si", 0.1197, 0.9238, 0.5277], ["O", 0.6105, 0.1582, 0.9638], ["O", 0.6339, 0.8253, 0.6035], ["O", 0.1181, 0.7917, 0.5147], ["Si", 0.1155, 0.7672, 0.9051], ["Ta", 0.8512, 0.4169, 0.8353], ["O", 0.5712, 0.0358, 0.7376], ["O", 0.3892, 0.8786, 0.9702], ["O", 0.4022, 0.8432, 0.456], ["O", 0.3513, 0.9651, 0.8528], ["O", 0.0924, 0.6357, 0.8913], ["N", 0.7831, 0.5906, 0.9524], ["N", 0.9527, 0.4623, 0.7889], ["Si", 0.1717, 0.6623, 0.5127], ["O", 0.1255, 0.8114, 0.6361], ["O", 0.0714, 0.7748, 0.9515], ["O", 0.2182, 0.6219, 0.5569], ["Ta", 0.1921, 0.905, 0.6858], ["O", 0.47, 0.0449, 0.4989], ["N", 0.5407, 0.3711, 0.9327], ["O", 0.7568, 0.2037, 0.6832], ["O", 0.1782, 0.9799, 0.7365], ["Ta", 0.4617, 0.7087, 0.4905], ["Ta", 0.5621, 0.39, 0.8762], ["N", 0.5449, 0.7995, 0.5247], ["O", 0.6742, 0.0186, 0.636], ["O", 0.8573, 0.8181, 0.982], ["O", 0.2024, 0.2586, 0.6472], ["O", 0.4613, 0.064, 0.9105], ["Ta", 0.6412, 0.4157, 0.7565], ["O", 0.136, 0.0096, 0.8128], ["Si", 0.2723, 0.2743, 0.5548], ["O", 0.8665, 0.9447, 0.4835], ["O", 0.6658, 0.648, 0.6707], ["O", 0.6795, 0.6058, 0.5853], ["N", 0.9497, 0.335, 0.671], ["O", 0.599, 0.5735, 0.7461], ["O", 0.1452, 0.2582, 0.8046], ["Ta", 0.3641, 0.5567, 0.5734], ["N", 0.018, 0.9461, 0.5647], ["O", 0.4012, 0.4112, 0.4596], ["O", 0.836, 0.3399, 0.972], ["N", 0.7715, 0.1521, 0.8895], ["O", 0.5314, 0.242, 0.8586], ["O", 0.8968, 0.0292, 0.8359], ["O", 0.4699, 0.8942, 0.7909], ["Ta", 0.5432, 0.8539, 0.841], ["N", 0.5781, 0.8042, 0.7224], ["N", 0.2698, 0.0094, 0.6514], ["N", 0.282, 0.1934, 0.8695], ["O", 0.6848, 0.7929, 0.8264], ["Si", 0.5799, 0.6686, 0.7101], ["N", 0.9182, 0.2664, 0.8306], ["O", 0.5889, 0.0049, 0.8546], ["O", 0.7794, 0.9693, 0.5698], ["O", 0.3777, 0.9509, 0.7285], ["Ta", 0.3156, 0.6133, 0.7064], ["N", 0.4281, 0.5074, 0.8821], ["O", 0.0715, 0.0092, 0.4921], ["O", 0.9436, 0.4685, 0.5442], ["O", 0.2475, 0.967, 0.5373], ["N", 0.8485, 0.8634, 0.6425], ["Ta", 0.0056, 0.923, 0.8222], ["O", 0.0892, 0.5781, 0.4875], ["O", 0.9113, 0.2346, 0.7422], ["Ta", 0.6464, 0.0754, 0.9112], ["Ta", 0.3775, 0.0547, 0.5457], ["Si", 0.9347, 0.3943, 0.6245], ["Si", 0.7379, 0.9108, 0.6149], ["O", 0.0246, 0.928, 0.6862], ["Ta", 0.3333, 0.1503, 0.6507], ["Ta", 0.35, 0.9382, 0.9159], ["O", 0.7216, 0.3708, 0.8042], ["O", 0.4635, 0.6874, 0.833], ["Ta", 0.2768, 0.9596, 0.784], ["N", 0.7568, 0.4018, 0.7197], ["N", 0.4475, 0.7065, 0.5955], ["Ta", 0.8945, 0.8807, 0.7131], ["O", 0.7211, 0.4265, 0.8826], ["O", 0.0043, 0.4507, 0.9584], ["N", 0.3402, 0.176, 0.5866], ["O", 0.2283, 0.5002, 0.6797], ["N", 0.5667, 0.626, 0.4582], ["O", 0.8982, 0.171, 0.5218], ["O", 0.9359, 0.3666, 0.4767], ["Ta", 0.4035, 0.4819, 0.9422], ["O", 0.2533, 0.7584, 0.6988], ["N", 0.3857, 0.118, 0.7925], ["O", 0.5372, 0.4576, 0.8159], ["N", 0.26, 0.7905, 0.9017], ["O", 0.4389, 0.573, 0.5264], ["O", 0.6137, 0.7359, 0.9706], ["O", 0.0983, 0.6421, 0.779], ["O", 0.3087, 0.4028, 0.5641], ["O", 0.0876, 0.2352, 0.9608], ["O", 0.8964, 0.719, 0.7313], ["Ta", 0.8326, 0.4552, 0.9296], ["Si", 0.8914, 0.1515, 0.862], ["Ta", 0.447, 0.1639, 0.7391], ["N", 0.3231, 0.5928, 0.766], ["Ta", 0.122, 0.3734, 0.6731], ["O", 0.3106, 0.209, 0.5122], ["O", 0.0657, 0.4444, 0.6229], ["N", 0.5342, 0.2929, 0.7436], ["Si", 0.2211, 0.3032, 0.8428], ["O", 0.1067, 0.3552, 0.7307], ["O", 0.8383, 0.4831, 0.6135], ["O", 0.2619, 0.6204, 0.841]]}, "structure_after_r2scan": {"lattice_angstrom": [[11.771, 0.0, 0.0], [0.0, 11.771, 0.0], [0.0, 0.0, 32.772]], "sites_fractional": [["Al", 0.9711, 0.9737, 0.4508], ["In", 0.3029, 0.2729, 0.4514], ["Al", 0.0058, 0.4865, 0.4569], ["In", 0.2597, 0.7538, 0.4281], ["Al", 0.475, 0.9677, 0.4539], ["In", 0.8025, 0.2813, 0.4417], ["Al", 0.4961, 0.4967, 0.4404], ["In", 0.7297, 0.6975, 0.4619], ["As", 0.125, 0.3656, 0.4102], ["As", 0.394, 0.1158, 0.4061], ["As", 0.0971, 0.8737, 0.4022], ["As", 0.3892, 0.6167, 0.3905], ["As", 0.6271, 0.3674, 0.4042], ["As", 0.8987, 0.1192, 0.4033], ["As", 0.6301, 0.868, 0.4127], ["As", 0.8885, 0.6164, 0.4112], ["Al", 0.0104, 0.2539, 0.3599], ["In", 0.2493, 0.004, 0.3596], ["Al", 0.9906, 0.74, 0.3592], ["In", 0.2389, 0.4891, 0.3576], ["Al", 0.5019, 0.2438, 0.3595], ["In", 0.745, 0.9954, 0.3614], ["Al", 0.5112, 0.7591, 0.3597], ["In", 0.7554, 0.5046, 0.3595], ["As", 0.1142, 0.125, 0.3143], ["As", 0.3858, 0.375, 0.3143], ["As", 0.1142, 0.625, 0.3143], ["As", 0.3858, 0.875, 0.3143], ["As", 0.6142, 0.125, 0.3143], ["As", 0.8858, 0.375, 0.3143], ["As", 0.6142, 0.625, 0.3143], ["As", 0.8858, 0.875, 0.3143], ["Al", 0.0, 0.0, 0.2694], ["In", 0.25, 0.25, 0.2694], ["Al", 0.0, 0.5, 0.2694], ["In", 0.25, 0.75, 0.2694], ["Al", 0.5, 0.0, 0.2694], ["In", 0.75, 0.25, 0.2694], ["Al", 0.5, 0.5, 0.2694], ["In", 0.75, 0.75, 0.2694], ["As", 0.1142, 0.375, 0.2245], ["As", 0.3858, 0.125, 0.2245], ["As", 0.1142, 0.875, 0.2245], ["As", 0.3858, 0.625, 0.2245], ["As", 0.6142, 0.375, 0.2245], ["As", 0.8858, 0.125, 0.2245], ["As", 0.6142, 0.875, 0.2245], ["As", 0.8858, 0.625, 0.2245], ["Al", 0.0, 0.25, 0.1796], ["In", 0.25, 0.0, 0.1796], ["Al", 0.0, 0.75, 0.1796], ["In", 0.25, 0.5, 0.1796], ["Al", 0.5, 0.25, 0.1796], ["In", 0.75, 0.0, 0.1796], ["Al", 0.5, 0.75, 0.1796], ["In", 0.75, 0.5, 0.1796], ["As", 0.1142, 0.125, 0.1347], ["As", 0.3858, 0.375, 0.1347], ["As", 0.1142, 0.625, 0.1347], ["As", 0.3858, 0.875, 0.1347], ["As", 0.6142, 0.125, 0.1347], ["As", 0.8858, 0.375, 0.1347], ["As", 0.6142, 0.625, 0.1347], ["As", 0.8858, 0.875, 0.1347], ["Al", 0.9892, 0.0099, 0.0875], ["In", 0.2548, 0.2415, 0.0885], ["Al", 0.9993, 0.5023, 0.0923], ["In", 0.2452, 0.7546, 0.0889], ["Al", 0.4933, 0.0069, 0.0892], ["In", 0.7508, 0.2484, 0.0865], ["Al", 0.4968, 0.5021, 0.0883], ["In", 0.7405, 0.7642, 0.0883], ["As", 0.0938, 0.3624, 0.0495], ["As", 0.3985, 0.1377, 0.0396], ["As", 0.1075, 0.885, 0.044], ["As", 0.3806, 0.6296, 0.0429], ["As", 0.6078, 0.3748, 0.0421], ["As", 0.8819, 0.1305, 0.0363], ["As", 0.5886, 0.8761, 0.0442], ["As", 0.9048, 0.643, 0.0501], ["Al", 0.9732, 0.3082, 0.9895], ["In", 0.2552, 0.0041, 0.0026], ["Al", 0.982, 0.7803, 0.9965], ["In", 0.246, 0.4726, 0.0117], ["Al", 0.5197, 0.2764, 0.9773], ["In", 0.7079, 0.0203, 0.0001], ["Al", 0.4617, 0.7512, 0.9851], ["In", 0.7489, 0.5252, 0.0165], ["N", 0.1271, 0.3373, 0.8846], ["Ta", 0.399, 0.1102, 0.8474], ["Ta", 0.8788, 0.0087, 0.5334], ["N", 0.2332, 0.4813, 0.9439], ["Si", 0.4714, 0.8842, 0.7407], ["N", 0.9353, 0.6969, 0.5928], ["N", 0.9221, 0.4615, 0.8863], ["Ta", 0.0839, 0.4746, 0.9132], ["N", 0.4424, 0.6052, 0.6855], ["O", 0.4391, 0.9435, 0.5803], ["O", 0.4168, 0.6389, 0.9467], ["Si", 0.1932, 0.6733, 0.7958], ["O", 0.0458, 0.8475, 0.8718], ["Ta", 0.131, 0.1688, 0.9129], ["O", 0.8009, 0.6502, 0.518], ["Ta", 0.9647, 0.3142, 0.5391], ["Ta", 0.5565, 0.6111, 0.6265], ["O", 0.4698, 0.4835, 0.612], ["N", 0.9018, 0.7528, 0.8166], ["Si", 0.5042, 0.8175, 0.5775], ["O", 0.2835, 0.3923, 0.8221], ["O", 0.479, 0.1309, 0.6744], ["Ta", 0.9927, 0.3006, 0.7791], ["N", 0.6891, 0.9339, 0.9363], ["O", 0.7463, 0.9659, 0.7129], ["Ta", 0.3687, 0.5283, 0.8161], ["Si", 0.8284, 0.2822, 0.7087], ["N", 0.4735, 0.8115, 0.8942], ["O", 0.3057, 0.2169, 0.7076], ["Si", 0.7783, 0.7178, 0.8412], ["O", 0.7768, 0.5871, 0.8214], ["Ta", 0.3712, 0.6867, 0.8888], ["O", 0.9049, 0.2826, 0.5908], ["O", 0.9388, 0.9085, 0.7595], ["O", 0.7783, 0.7316, 0.89], ["O", 0.1188, 0.2816, 0.5478], ["Ta", 0.9119, 0.6227, 0.7806], ["Ta", 0.8318, 0.5914, 0.5701], ["N", 0.2159, 0.035, 0.9366], ["O", 0.2772, 0.6783, 0.4869], ["Ta", 0.7352, 0.7715, 0.945], ["O", 0.3931, 0.3669, 0.9871], ["Ta", 0.6398, 0.0681, 0.6902], ["O", 0.9964, 0.1197, 0.89], ["N", 0.1746, 0.8138, 0.7948], ["Ta", 0.9815, 0.8322, 0.6172], ["Si", 0.1024, 0.9152, 0.5309], ["O", 0.6021, 0.151, 0.9628], ["O", 0.6199, 0.8258, 0.6063], ["O", 0.1044, 0.7835, 0.5174], ["Si", 0.1028, 0.7619, 0.9059], ["Ta", 0.8347, 0.4029, 0.8401], ["O", 0.5307, 0.0166, 0.7354], ["O", 0.3806, 0.8746, 0.9705], ["O", 0.3962, 0.8417, 0.4578], ["O", 0.3359, 0.9555, 0.8542], ["O", 0.0784, 0.6285, 0.895], ["N", 0.7768, 0.5883, 0.9552], ["N", 0.9275, 0.4492, 0.7926], ["Si", 0.1638, 0.6574, 0.5148], ["O", 0.14, 0.8358, 0.6285], ["O", 0.0555, 0.7787, 0.9515], ["O", 0.2107, 0.6187, 0.5593], ["Ta", 0.1917, 0.8909, 0.6839], ["O", 0.4585, 0.0398, 0.501], ["N", 0.5215, 0.3558, 0.9269], ["O", 0.7328, 0.1929, 0.6894], ["O", 0.1525, 0.9813, 0.7313], ["Ta", 0.455, 0.7053, 0.492], ["Ta", 0.5533, 0.383, 0.87], ["N", 0.5329, 0.7938, 0.528], ["O", 0.657, 0.0207, 0.6369], ["O", 0.8429, 0.8172, 0.9836], ["O", 0.174, 0.2402, 0.6488], ["O", 0.4462, 0.0609, 0.9097], ["Ta", 0.6246, 0.4049, 0.7636], ["O", 0.1192, 0.0187, 0.8093], ["Si", 0.2603, 0.2704, 0.5548], ["O", 0.8499, 0.9408, 0.4825], ["O", 0.6518, 0.6385, 0.6734], ["O", 0.6723, 0.6081, 0.5873], ["N", 0.9242, 0.322, 0.6728], ["O", 0.5867, 0.5577, 0.747], ["O", 0.1269, 0.2529, 0.805], ["Ta", 0.3552, 0.5512, 0.5746], ["N", 0.9978, 0.9371, 0.5668], ["O", 0.4017, 0.4073, 0.4627], ["O", 0.8269, 0.3383, 0.9765], ["N", 0.7562, 0.1325, 0.8869], ["O", 0.5066, 0.2366, 0.8539], ["O", 0.8969, 0.0113, 0.8344], ["O", 0.4302, 0.882, 0.7894], ["Ta", 0.5187, 0.8466, 0.8385], ["N", 0.559, 0.7877, 0.7265], ["N", 0.2676, 0.0088, 0.6542], ["N", 0.2648, 0.183, 0.868], ["O", 0.6638, 0.7868, 0.8269], ["Si", 0.5627, 0.6538, 0.712], ["N", 0.8983, 0.2533, 0.8319], ["O", 0.5647, 0.9993, 0.8517], ["O", 0.7633, 0.9684, 0.5699], ["O", 0.34, 0.9041, 0.7245], ["Ta", 0.2968, 0.5966, 0.7062], ["N", 0.4166, 0.5052, 0.8801], ["O", 0.0507, 0.9997, 0.4954], ["O", 0.9305, 0.4662, 0.5477], ["O", 0.2302, 0.9619, 0.539], ["N", 0.8346, 0.8737, 0.6443], ["Ta", 0.0051, 0.9023, 0.8183], ["O", 0.0833, 0.5697, 0.4905], ["O", 0.9022, 0.2112, 0.7435], ["Ta", 0.6291, 0.0639, 0.9098], ["Ta", 0.362, 0.0479, 0.5467], ["Si", 0.9122, 0.3837, 0.6266], ["Si", 0.7238, 0.9143, 0.6152], ["O", 0.0151, 0.8639, 0.684], ["Ta", 0.3187, 0.1523, 0.6506], ["Ta", 0.3355, 0.9353, 0.9165], ["O", 0.6817, 0.3624, 0.819], ["O", 0.4418, 0.6857, 0.832], ["Ta", 0.243, 0.9561, 0.7795], ["N", 0.7501, 0.381, 0.7322], ["N", 0.437, 0.7008, 0.5987], ["Ta", 0.8725, 0.8582, 0.7118], ["O", 0.7088, 0.4216, 0.8892], ["O", 0.9963, 0.4465, 0.9609], ["N", 0.324, 0.1715, 0.5871], ["O", 0.216, 0.4784, 0.68], ["N", 0.5668, 0.6219, 0.4625], ["O", 0.8876, 0.1673, 0.523], ["O", 0.9283, 0.3657, 0.4785], ["Ta", 0.3958, 0.4731, 0.9396], ["O", 0.2265, 0.7322, 0.6932], ["N", 0.3585, 0.1004, 0.7891], ["O", 0.5057, 0.4531, 0.8123], ["N", 0.2471, 0.7849, 0.9041], ["O", 0.4311, 0.5702, 0.5282], ["O", 0.6032, 0.7289, 0.9712], ["O", 0.0709, 0.6229, 0.7792], ["O", 0.2998, 0.3979, 0.5645], ["O", 0.0746, 0.23, 0.9609], ["O", 0.8645, 0.7027, 0.7318], ["Ta", 0.8218, 0.4502, 0.9333], ["Si", 0.879, 0.1311, 0.8608], ["Ta", 0.4276, 0.1627, 0.7384], ["N", 0.296, 0.5999, 0.7667], ["Ta", 0.1007, 0.3596, 0.6748], ["O", 0.2988, 0.2046, 0.5127], ["O", 0.0435, 0.4348, 0.6266], ["N", 0.5267, 0.2798, 0.748], ["Si", 0.2034, 0.296, 0.8433], ["O", 0.0797, 0.3552, 0.7325], ["O", 0.8191, 0.4766, 0.6158], ["O", 0.2386, 0.6234, 0.8409]]}, "definitions": "The barrier for holes is the channel's valence edge less the insulator's, and that for electrons is the insulator's conduction edge less the channel's. By our own rule, the glass's valence edge passes over one filled level for every 20 anions, which in oxides usually puts it 0.2 to 0.7 eV under the highest, and with nitrogen can put it further. Its conduction edge passes over up to as many empty levels that are spread over fewer than ten atoms.", "run_times": ["r²SCAN and HSE06 on the channel's crystal in our DFT code (8 atoms): 322 s on 16 vCPUs (Intel Xeon).", "melt, quench and vibrations of the glass with PET-MAD, 6 runs (104 atoms): 2,142 to 2,829 s each on 4 vCPUs (AMD EPYC).", "r²SCAN relaxation of the glass in our DFT code, 6 runs (104 atoms): 184 to 1,040 s each on 16 vCPUs (AMD EPYC, Intel Xeon).", "levels of the glass in our DFT code, once with HSE06 and twice with dielectric-dependent PBE0, 6 runs (104 atoms): 223 to 390 s each on 16 vCPUs (AMD EPYC, Intel Xeon).", "melt and quench of the insulator on the channel with PET-MAD, 10 runs (242 atoms): 664 to 1,554 s each on 16 vCPUs (AMD EPYC, Intel Xeon).", "r²SCAN relaxation of the stack in our DFT code, 10 runs (242 atoms): 220 to 844 s each on 16 vCPUs (AMD EPYC, Intel Xeon)."]}